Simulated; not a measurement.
{"formula": "Nb4MoSb4", "space_group": "I4/m", "property": "surface energy and work function", "of": {"face": "(3 1 0)", "termination": "Sb (out of NbSb), with Nb at 0.46 Å, Sb at 1.15 Å, Nb (out of NbSb) at 2.08 Å and Mo at 2.65 Å beneath it as cut"}, "method": {"name": "r²SCAN on a slab", "program": "dft", "known_error": "In our r²SCAN tests, work functions were 0.2 eV too low on average and up to 0.7 (37 faces of 16 crystals), and five elements' mean surface energies within 21% of measurement; compounds' are untested."}, "notes": ["The surface stress is rough: in our test on one face of a metal, it went from 0.8 to 1.9 N/m with the mesh and the thickness.", "The cut isn't flat, but goes round some atoms.", "The cut breaks 10.2 Nb–Nb (3.49 Å) and 10.2 Nb–Sb (2.81 Å) bonds per nm², for the two new faces together.", "The slab is bare and stoichiometric. A learned potential (PET-OMat) chose its cut and starting positions, from which r²SCAN relaxed it. A reconstruction may have been missed, and no other thickness was tried.", "The values leave out spin–orbit coupling."], "structure": {"cell": {"a": 10.282, "c": 3.618}, "sites": [["Nb", "8h", 0.3155, 0.3795, 0], ["Mo", "2a", 0, 0, 0], ["Sb", "8h", 0.057, 0.2909, 0]], "relaxed_in": "r²SCAN", "starting_structure": "a calculated one, made by putting other elements into a structure from the Materials Project or the Crystallography Open Database and relaxing it with the learned potential PET-OMat", "slab": {"atoms": 36, "thickness_A": 13.0, "surface_cell": {"a": 3.62, "b": 16.36, "gamma": 83.7}}}, "values": {"surface_energy_J_per_m2": 0.91, "work_function_eV": 4.69, "tensile_surface_stress_averaged_over_directions_N_per_m": 0.8, "outer_atoms_move_out_from_slab_middle_A": {"Sb": 0.32}}, "ground_state": {"method": "r²SCAN", "program": "dft", "energy_above_hull_meV_per_atom": 11, "magnetic_order": "none"}, "run_times": {"this_property": ["The learned potential PET-OMat, first guess at the structure, which DFT may not use (9 atoms): 8 s on 4 vCPUs (Intel Xeon).", "The learned potential PET-OMat, screening and relaxations of candidate slabs, 3 runs (at most 112 atoms): from 58 s (1 face) to 4.8 min (14 faces) on 16 vCPUs, summing to 6.8 min.", "r²SCAN relaxation in a fixed cell (18 atoms, 50 k-points, cell with vacuum, 6 steps): 4 s on one H100 GPU.", "r²SCAN relaxation in a fixed cell, 2 runs (cell with vacuum): 2.1 min (36 atoms, 30 k-points, 5 steps) and 2.2 min (27 atoms, 40 k-points, 10 steps) on 16 vCPUs (Intel Xeon).", "r²SCAN single point, 2 runs: 1.8 min (18 atoms, 120 k-points, cell with vacuum) and 1.8 min (9 atoms, 1,080 k-points) on 4 vCPUs (Intel Xeon 6975P-C).", "r²SCAN single point, 4 runs: from 21 s (9 atoms, 1,200 k-points) to 98 s (36 atoms, 60 k-points, cell with vacuum) on 16 vCPUs, summing to 3.5 min.", "Together these used 4.2 vCPU-hours and 4 s of an H100.", "These runs were for 3 cuts of its faces together."]}}